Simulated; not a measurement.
{"series": "Fe on La's site in different crystals", "what_changes": "the host, in order of its band gap", "about": "These values are gathered from the members' own records, and the series may have further members that aren't given here. A pair of members is compared in the methods that have both. The methods disagree on it if two put it in opposite orders, each by more than any stated margin, and it's otherwise too close to tell if one is within that margin. Signs are counted likewise. A percentage is null where the mean size is within the margin. Agreement between methods doesn't show that they're right.", "quantities": [{"quantity": "the donor level, at which it stops being positive, in eV below the conduction-band bottom", "methods_and_checks": ["Each member is one guest atom in a supercell at one k-point, corrected for the cell's size, and usually by a larger cell in r²SCAN, which in narrow gaps has four. With VASP its structures were searched for in PBEsol and relaxed in r²SCAN, with rVV10 where that is named. The hybrids HSE06 and DD-RSH-CAM, in our DFT code, start mainly from those and from each other's, and r²SCAN's levels are set against HSE06's band edges, so the three aren't independent. Spin–orbit coupling is left out. Where an element has several sites, members may be on different ones. A value that isn't settled is left out, and the members' own records have further doubts. On 104 measured levels r²SCAN was 14% of the gap off on average, which passed our mark. It missed on 3d metals on a site and in Ge. On 105 measured levels HSE06 was 13% of the gap off on average, which passed our mark. It missed on 3d metals on a site, on interstitials and in Ge. On 98 measured levels DD-RSH-CAM was 16% of the gap off on average, which passed our mark. It missed on 3d metals on a site, on interstitials, in Ge, on single acceptors, on interstitial hydrogen and on 3d metals. The tests of the method as it's run here weren't blind: the calculation, and our rules for which values count, were refined after results on those cases had been seen, though nothing was fitted to them. In earlier blind tests against measurement, all three passed our mark on hydrogen and missed it on single donors, and r²SCAN passed it on 3d metals and missed it on single acceptors. A level in the gap is never negative, so the tally of signs says nothing here."], "members": [{"member": "La2O3 (Ia-3)", "note": "It isn't settled in DD-RSH-CAM.", "r²SCAN": 3.59, "HSE06": 3.96}, {"member": "La2O3 (P-3m1)", "note": "It is (+2/0) in HSE06 and DD-RSH-CAM.", "r²SCAN": 4.3, "HSE06": 4.5, "DD-RSH-CAM": 4.53}, {"member": "LaAlO3 (R-3c)", "r²SCAN": 4.3, "HSE06": 4.96, "DD-RSH-CAM": 6.0}], "agreement": {"margin": 0.05, "all methods": {"on_each_member's_sign": {"agree": 3, "disagree": 0}, "on_each_pair's_order": {"agree": 2, "disagree": 0, "too_close_to_tell": 1}}, "HSE06 against r²SCAN": {"on_each_member's_sign": {"agree": 3, "disagree": 0}, "on_each_pair's_order": {"agree": 2, "disagree": 0, "too_close_to_tell": 1}, "mean_difference": 0.41, "mean_absolute_difference_as_percent_of_the_mean_size": 10.1, "mean_absolute_difference_in_changes_between_members_as_percent_of_their_mean_size": 64.8}, "DD-RSH-CAM against r²SCAN": {"on_each_member's_sign": {"agree": 2, "disagree": 0}, "on_each_pair's_order": {"agree": 0, "disagree": 0, "too_close_to_tell": 1}, "mean_difference": 0.965, "mean_absolute_difference_as_percent_of_the_mean_size": 22.4, "mean_absolute_difference_in_changes_between_members_as_percent_of_their_mean_size": null}}}, {"quantity": "the acceptor level, at which it turns negative, in eV above the valence-band top", "methods_and_checks": ["Each member is one guest atom in a supercell at one k-point, corrected for the cell's size, and usually by a larger cell in r²SCAN, which in narrow gaps has four. With VASP its structures were searched for in PBEsol and relaxed in r²SCAN, with rVV10 where that is named. The hybrids HSE06 and DD-RSH-CAM, in our DFT code, start mainly from those and from each other's, and r²SCAN's levels are set against HSE06's band edges, so the three aren't independent. Spin–orbit coupling is left out. Where an element has several sites, members may be on different ones. A value that isn't settled is left out, and the members' own records have further doubts. On 104 measured levels r²SCAN was 14% of the gap off on average, which passed our mark. It missed on 3d metals on a site and in Ge. On 105 measured levels HSE06 was 13% of the gap off on average, which passed our mark. It missed on 3d metals on a site, on interstitials and in Ge. On 98 measured levels DD-RSH-CAM was 16% of the gap off on average, which passed our mark. It missed on 3d metals on a site, on interstitials, in Ge, on single acceptors, on interstitial hydrogen and on 3d metals. The tests of the method as it's run here weren't blind: the calculation, and our rules for which values count, were refined after results on those cases had been seen, though nothing was fitted to them. In earlier blind tests against measurement, all three passed our mark on hydrogen and missed it on single donors, and r²SCAN passed it on 3d metals and missed it on single acceptors. A level in the gap is never negative, so the tally of signs says nothing here."], "members": [{"member": "La2O3 (Ia-3)", "note": "It isn't settled in DD-RSH-CAM.", "r²SCAN": 2.83, "HSE06": 2.67}, {"member": "La2O3 (P-3m1)", "r²SCAN": 3.33, "HSE06": 3.12, "DD-RSH-CAM": 4.16}, {"member": "LaAlO3 (R-3c)", "r²SCAN": 2.34, "HSE06": 2.07, "DD-RSH-CAM": 3.08}], "agreement": {"margin": 0.05, "all methods": {"on_each_member's_sign": {"agree": 3, "disagree": 0}, "on_each_pair's_order": {"agree": 3, "disagree": 0}}, "HSE06 against r²SCAN": {"on_each_member's_sign": {"agree": 3, "disagree": 0}, "on_each_pair's_order": {"agree": 3, "disagree": 0}, "mean_difference": -0.213, "mean_absolute_difference_as_percent_of_the_mean_size": 7.5, "mean_absolute_difference_in_changes_between_members_as_percent_of_their_mean_size": 11.1}, "DD-RSH-CAM against r²SCAN": {"on_each_member's_sign": {"agree": 2, "disagree": 0}, "on_each_pair's_order": {"agree": 1, "disagree": 0}, "mean_difference": 0.785, "mean_absolute_difference_as_percent_of_the_mean_size": 27.7, "mean_absolute_difference_in_changes_between_members_as_percent_of_their_mean_size": 9.1}}}, {"quantity": "formation energy from the elements at 0 K, with the Fermi level in mid-gap, in eV", "methods_and_checks": ["The guest comes from its element at 0 K, and any atom that it replaces returns to its own, so no compound limits their chemical potentials. The Fermi level is in the middle of HSE06's gap, and each method has its own lowest charge there. The elements have r²SCAN's structures and magnetic orders in each method, but for weak moments and moves worth under 0.05 eV, and any change that r²SCAN found in a larger supercell is added in each. Unless it's noted otherwise, the r²SCAN and rev-vdW-DF2 values are VASP's, shifted by our DFT code's difference from it on single points in r²SCAN. The HSE06 value comes from the same code and supercells as its levels, with no dispersion forces. The rev-vdW-DF2 value comes from single points in VASP on r²SCAN's structures and spins, at each charge within 0.5 eV of the lowest in r²SCAN. HSE06's and rev-vdW-DF2's formation energies haven't been checked against measurements."], "members": [{"member": "La2O3 (Ia-3)", "note": "HSE06's value rests on elemental Fe and La, and a hybrid is poorly suited to a magnetic metal.", "r²SCAN": 6.45, "HSE06": 5.95, "rev-vdW-DF2": 6.78}, {"member": "La2O3 (P-3m1)", "note": "HSE06's value rests on elemental Fe and La, and a hybrid is poorly suited to a magnetic metal.", "r²SCAN": 5.68, "HSE06": 5.02, "rev-vdW-DF2": 6.09}, {"member": "LaAlO3 (R-3c)", "note": "HSE06's value rests on elemental Fe and La, and a hybrid is poorly suited to a magnetic metal.", "r²SCAN": 7.81, "HSE06": 6.6, "rev-vdW-DF2": 8.07}], "agreement": {"margin": 0.1, "all methods": {"on_each_member's_sign": {"agree": 3, "disagree": 0}, "on_each_pair's_order": {"agree": 3, "disagree": 0}}, "HSE06 against r²SCAN": {"on_each_member's_sign": {"agree": 3, "disagree": 0}, "on_each_pair's_order": {"agree": 3, "disagree": 0}, "mean_difference": -0.79, "mean_absolute_difference_as_percent_of_the_mean_size": 11.9, "mean_absolute_difference_in_changes_between_members_as_percent_of_their_mean_size": 33.3}, "rev-vdW-DF2 against r²SCAN": {"on_each_member's_sign": {"agree": 3, "disagree": 0}, "on_each_pair's_order": {"agree": 3, "disagree": 0}, "mean_difference": 0.333, "mean_absolute_difference_as_percent_of_the_mean_size": 5.0, "mean_absolute_difference_in_changes_between_members_as_percent_of_their_mean_size": 7.0}}}]}